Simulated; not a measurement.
{"material": "Si₀.₆₅₆₂₅Ge₀.₃₁₂₅Sn₀.₀₃₁₂₅/Si on Si₀.₇₅Ge₀.₂₅(001)", "family": "junctions of silicon, germanium and tin", "design": {"substrate": "Si0.75Ge0.25", "face": "001", "first": "Si0.65625Ge0.3125Sn0.03125", "second": "Si"}, "junction": "Si₀.₆₅₆₂₅Ge₀.₃₁₂₅Sn₀.₀₃₁₂₅/Si on Si₀.₇₅Ge₀.₂₅(001)", "substrate": "Si0.75Ge0.25", "face": "001", "method": "VASP. Each layer is strained to the substrate's lattice and relaxed in r²SCAN+rVV10. Its band edges are HSE06's, plus the shift that spin–orbit coupling gives the valence edge in r²SCAN. A superlattice of the two, relaxed in r²SCAN, lines them up. An alloy's conduction edge is the centre of its lowest unfolded valley. Its valence edge comes from the centre of its cell's three top levels, split again by the standard three-band formula, with its parents' calculated splitting under this strain and the cell's own strength of spin–orbit coupling.", "check_against_measurements": {"summary": "Against 19 measured junctions on (001), the barrier for holes missed by 0.10 eV on average, which passed narrowly. Most were measured by only one laboratory each, 17 have pure silicon as one side, and only three differ in tin, by up to 10%. The four barriers for electrons all join silicon to alloys with at most 35% germanium, so those in germanium-rich or tin alloys are unchecked, as are junctions of germanium with its tin alloys, the (110) face and the gaps.", "properties": {"barrier for holes": {"bar": "met", "least_change_taken_as_resolved": "0.2 eV"}, "barrier for electrons": {"bar": "missed, with only four measured junctions against the six needed, though those were 0.05 eV off on average", "least_change_taken_as_resolved": "0.2 eV"}}}, "limits": "The atoms are at rest and the interfaces abrupt. Each layer is taken as coherent and uniform, whether or not it could be grown so. This method's gaps are mostly too small, by up to about 0.3 eV in cubic III–V compounds, 0.5 in cubic II–VI ones and 0.9 in ZnO, so it can close a narrow gap that is really open. Against the centre of the top levels in cells of 256 atoms, in r²SCAN without spin–orbit coupling, an alloy's valence edge was mostly within 0.04 eV, but up to 0.12 too low in alloys of very unlike anions, whose highest, partly localised level lay up to 0.18 above it. The small cell also mixes the valleys, so the conduction edge can lie 0.3 eV above the cell's lowest level, and is then uncertain by about 0.1.", "definition": "A barrier is the step in energy that a carrier meets in passing from the first layer into the second, as the mean of the superlattice's two interfaces. For electrons it is the second layer's conduction edge less the first's, and for holes the first layer's valence edge less the second's.", "barriers_eV": {"HSE06": {"electrons": -0.246, "holes": 0.269}, "HSE06 with spin–orbit coupling": {"electrons": -0.246, "holes": 0.32}}, "alignment_as_calculated": "of type II, with electrons in the second layer and holes in the first, whose edges lie 0.64 eV apart", "first_layer": {"material": "Si0.65625Ge0.3125Sn0.03125", "cell": "one special quasirandom structure of 32 atoms", "unstrained_a_by_Vegards_law_A": 5.534, "mean_strain_in_plane_percent": -0.87, "strain_along_growth_axis_percent": 0.47, "mean_tensile_stress_in_plane_GPa": -1.3, "mean_bond_lengths_A": {"Ge–Ge": 2.421, "Ge–Sn": 2.545, "Si–Ge": 2.397, "Si–Si": 2.349, "Si–Sn": 2.521}, "band_gap_eV": {"HSE06": 0.942, "HSE06 with spin–orbit coupling": 0.887}, "HSE06_valleys_above_conduction_edge_eV": {"Δ": [0.0, 0.0, 0.1], "X": [0.06, 0.06, 0.22], "L": [0.69, 0.69, 0.67, 0.69], "Γ": [1.88]}, "splitting_of_top_two_valence_bands_from_its_parents_under_this_strain_eV": 0.059, "small_cells_own_highest_level_above_the_valence_edge_eV": 0.022, "structure_before_relaxing": {"cell_A": [[7.758, 0.0, 0.0], [0.0, 7.758, 0.0], [0.0, 0.0, 11.159]], "symbols": ["Ge", "Si", "Si", "Si", "Si", "Si", "Si", "Si", "Ge", "Ge", "Si", "Si", "Ge", "Si", "Si", "Si", "Si", "Si", "Si", "Ge", "Si", "Si", "Si", "Ge", "Ge", "Ge", "Si", "Ge", "Si", "Ge", "Si", "Sn"], "positions_A": [[0.0, 0.0, 0.697], [1.94, 0.0, 2.092], [1.94, 1.94, 3.487], [0.0, 1.94, 4.882], [0.0, 0.0, 6.277], [1.94, 0.0, 7.672], [1.94, 1.94, 9.067], [0.0, 1.94, 10.462], [0.0, 3.879, 0.697], [1.94, 3.879, 2.092], [1.94, 5.819, 3.487], [0.0, 5.819, 4.882], [0.0, 3.879, 6.277], [1.94, 3.879, 7.672], [1.94, 5.819, 9.067], [0.0, 5.819, 10.462], [3.879, 0.0, 0.697], [5.819, 0.0, 2.092], [5.819, 1.94, 3.487], [3.879, 1.94, 4.882], [3.879, 0.0, 6.277], [5.819, 0.0, 7.672], [5.819, 1.94, 9.067], [3.879, 1.94, 10.462], [3.879, 3.879, 0.697], [5.819, 3.879, 2.092], [5.819, 5.819, 3.487], [3.879, 5.819, 4.882], [3.879, 3.879, 6.277], [5.819, 3.879, 7.672], [5.819, 5.819, 9.067], [3.879, 5.819, 10.462]]}, "structure_after_relaxing": {"cell_A": [[7.758, 0.0, 0.0], [0.0, 7.758, 0.0], [0.0, 0.0, 11.12]], "symbols": ["Ge", "Si", "Si", "Si", "Si", "Si", "Si", "Si", "Ge", "Ge", "Si", "Si", "Ge", "Si", "Si", "Si", "Si", "Si", "Si", "Ge", "Si", "Si", "Si", "Ge", "Ge", "Ge", "Si", "Ge", "Si", "Ge", "Si", "Sn"], "positions_A": [[0.004, 0.001, 0.685], [1.935, 0.016, 2.124], [1.9, 1.904, 3.509], [0.002, 1.9, 4.857], [0.001, 0.016, 6.234], [1.913, 0.015, 7.611], [1.918, 1.927, 9.006], [0.004, 1.927, 10.378], [-0.0, 3.88, 0.633], [1.904, 3.866, 2.15], [1.918, 5.856, 3.489], [0.003, 5.86, 4.855], [0.026, 3.865, 6.197], [1.937, 3.862, 7.634], [1.832, 5.827, 8.922], [0.005, 5.832, 10.37], [3.876, 0.087, 0.827], [5.824, 0.016, 2.124], [5.856, 1.908, 3.514], [3.875, 1.929, 4.883], [3.879, 0.001, 6.303], [5.847, 0.016, 7.611], [5.842, 1.903, 9.027], [3.876, 1.895, 10.412], [3.879, 3.793, 0.776], [5.854, 3.866, 2.151], [5.84, 5.852, 3.494], [3.875, 5.83, 4.884], [3.855, 3.879, 6.274], [5.82, 3.862, 7.636], [5.927, 5.853, 8.945], [3.875, 5.857, 10.408]]}}, "second_layer": {"material": "Si", "cell": "four atoms", "unstrained_a_by_Vegards_law_A": 5.432, "mean_strain_in_plane_percent": 0.99, "strain_along_growth_axis_percent": -0.77, "mean_tensile_stress_in_plane_GPa": 1.8, "mean_bond_lengths_A": {"Si–Si": 2.362}, "band_gap_eV": {"HSE06": 0.964, "HSE06 with spin–orbit coupling": 0.961}, "HSE06_valleys_above_conduction_edge_eV": {"Δ": [0.16, 0.16, 0.0], "X": [0.31, 0.31, 0.16], "L": [1.12, 1.12, 1.12, 1.12], "Γ": [2.22]}, "r2SCAN_splitting_of_top_two_valence_bands_eV": 0.117, "structure_before_relaxing": {"cell_A": [[3.879, 0.0, 0.0], [0.0, 3.879, 0.0], [0.0, 0.0, 5.382]], "symbols": ["Si", "Si", "Si", "Si"], "positions_A": [[0.0, 0.0, 0.673], [1.94, 0.0, 2.018], [1.94, 1.94, 3.364], [0.0, 1.94, 4.709]]}, "structure_after_relaxing": {"cell_A": [[3.879, 0.0, 0.0], [0.0, 3.879, 0.0], [0.0, 0.0, 5.39]], "symbols": ["Si", "Si", "Si", "Si"], "positions_A": [[-0.0, 0.0, 0.674], [1.94, -0.0, 2.021], [1.94, 1.94, 3.369], [0.0, 1.94, 4.716]]}}, "superlattice_before_relaxing": {"cell_A": [[7.758, 0.0, 0.0], [0.0, 7.758, 0.0], [0.0, 0.0, 32.851]], "symbols": ["Ge", "Si", "Si", "Si", "Si", "Si", "Si", "Si", "Ge", "Ge", "Si", "Si", "Ge", "Si", "Si", "Si", "Si", "Si", "Si", "Ge", "Si", "Si", "Si", "Ge", "Ge", "Ge", "Si", "Ge", "Si", "Ge", "Si", "Sn", "Ge", "Si", "Si", "Si", "Ge", "Ge", "Si", "Si", "Si", "Si", "Si", "Ge", "Ge", "Ge", "Si", "Ge", "Si", "Si", "Si", "Si", "Si", "Si", "Si", "Si", "Si", "Si", "Si", "Si", "Si", "Si", "Si", "Si", "Si", "Si", "Si", "Si", "Si", "Si", "Si", "Si", "Si", "Si", "Si", "Si", "Si", "Si", "Si", "Si", "Si", "Si", "Si", "Si", "Si", "Si", "Si", "Si", "Si", "Si", "Si", "Si", "Si", "Si", "Si", "Si"], "positions_A": [[0.004, 0.001, 0.685], [1.935, 0.016, 2.124], [1.9, 1.904, 3.509], [0.002, 1.9, 4.857], [0.001, 0.016, 6.234], [1.913, 0.015, 7.611], [1.918, 1.927, 9.006], [0.004, 1.927, 10.378], [7.758, 3.88, 0.633], [1.904, 3.866, 2.15], [1.918, 5.856, 3.489], [0.003, 5.86, 4.855], [0.026, 3.865, 6.197], [1.937, 3.862, 7.634], [1.832, 5.827, 8.922], [0.005, 5.832, 10.37], [3.876, 0.087, 0.827], [5.824, 0.016, 2.124], [5.856, 1.908, 3.514], [3.875, 1.929, 4.883], [3.879, 0.001, 6.303], [5.847, 0.016, 7.611], [5.842, 1.903, 9.027], [3.876, 1.895, 10.412], [3.879, 3.793, 0.776], [5.854, 3.866, 2.151], [5.84, 5.852, 3.494], [3.875, 5.83, 4.884], [3.855, 3.879, 6.274], [5.82, 3.862, 7.636], [5.927, 5.853, 8.945], [3.875, 5.857, 10.408], [0.004, 0.001, 11.805], [1.935, 0.016, 13.244], [1.9, 1.904, 14.629], [0.002, 1.9, 15.977], [7.758, 3.88, 11.754], [1.904, 3.866, 13.271], [1.918, 5.856, 14.609], [0.003, 5.86, 15.975], [3.876, 0.087, 11.948], [5.824, 0.016, 13.245], [5.856, 1.908, 14.634], [3.875, 1.929, 16.003], [3.879, 3.793, 11.896], [5.854, 3.866, 13.271], [5.84, 5.852, 14.615], [3.875, 5.83, 16.004], [0.0, 0.0, 17.354], [1.94, 0.0, 18.702], [1.94, 1.94, 20.049], [0.0, 1.94, 21.397], [0.0, 0.0, 22.744], [1.94, 0.0, 24.092], [1.94, 1.94, 25.439], [0.0, 1.94, 26.787], [0.0, 0.0, 28.134], [1.94, 0.0, 29.482], [1.94, 1.94, 30.829], [0.0, 1.94, 32.177], [0.0, 3.879, 17.354], [1.94, 3.879, 18.702], [1.94, 5.819, 20.049], [0.0, 5.819, 21.397], [0.0, 3.879, 22.744], [1.94, 3.879, 24.092], [1.94, 5.819, 25.439], [0.0, 5.819, 26.787], [0.0, 3.879, 28.134], [1.94, 3.879, 29.482], [1.94, 5.819, 30.829], [0.0, 5.819, 32.177], [3.879, 0.0, 17.354], [5.819, 0.0, 18.702], [5.819, 1.94, 20.049], [3.879, 1.94, 21.397], [3.879, 0.0, 22.744], [5.819, 0.0, 24.092], [5.819, 1.94, 25.439], [3.879, 1.94, 26.787], [3.879, 0.0, 28.134], [5.819, 0.0, 29.482], [5.819, 1.94, 30.829], [3.879, 1.94, 32.177], [3.879, 3.879, 17.354], [5.819, 3.879, 18.702], [5.819, 5.819, 20.049], [3.879, 5.819, 21.397], [3.879, 3.879, 22.744], [5.819, 3.879, 24.092], [5.819, 5.819, 25.439], [3.879, 5.819, 26.787], [3.879, 3.879, 28.134], [5.819, 3.879, 29.482], [5.819, 5.819, 30.829], [3.879, 5.819, 32.177]]}, "superlattice_after_relaxing": {"cell_A": [[7.758, 0.0, 0.0], [0.0, 7.758, 0.0], [0.0, 0.0, 32.851]], "symbols": ["Ge", "Si", "Si", "Si", "Si", "Si", "Si", "Si", "Ge", "Ge", "Si", "Si", "Ge", "Si", "Si", "Si", "Si", "Si", "Si", "Ge", "Si", "Si", "Si", "Ge", "Ge", "Ge", "Si", "Ge", "Si", "Ge", "Si", "Sn", "Ge", "Si", "Si", "Si", "Ge", "Ge", "Si", "Si", "Si", "Si", "Si", "Ge", "Ge", "Ge", "Si", "Ge", "Si", "Si", "Si", "Si", "Si", "Si", "Si", "Si", "Si", "Si", "Si", "Si", "Si", "Si", "Si", "Si", "Si", "Si", "Si", "Si", "Si", "Si", "Si", "Si", "Si", "Si", "Si", "Si", "Si", "Si", "Si", "Si", "Si", "Si", "Si", "Si", "Si", "Si", "Si", "Si", "Si", "Si", "Si", "Si", "Si", "Si", "Si", "Si"], "positions_A": [[-0.003, -0.002, 0.732], [1.967, -0.005, 2.103], [1.935, 1.899, 3.476], [0.003, 1.896, 4.802], [0.001, 0.025, 6.211], [1.907, 0.018, 7.601], [1.917, 1.925, 9.001], [0.005, 1.925, 10.37], [7.758, 3.88, 0.687], [1.936, 3.883, 2.143], [1.926, 5.858, 3.495], [0.004, 5.86, 4.849], [0.027, 3.852, 6.175], [1.932, 3.858, 7.627], [1.829, 5.828, 8.911], [0.006, 5.834, 10.36], [3.882, -0.005, 0.73], [5.791, -0.005, 2.115], [5.822, 1.905, 3.485], [3.874, 1.927, 4.89], [3.879, 0.001, 6.308], [5.853, 0.02, 7.602], [5.842, 1.9, 9.023], [3.875, 1.89, 10.41], [3.879, 3.883, 0.697], [5.822, 3.883, 2.144], [5.832, 5.852, 3.504], [3.874, 5.83, 4.896], [3.854, 3.877, 6.278], [5.824, 3.858, 7.63], [5.93, 5.856, 8.935], [3.873, 5.863, 10.406], [0.007, 0.002, 11.796], [1.923, 0.021, 13.254], [1.883, 1.914, 14.642], [-0.001, 1.928, 16.031], [7.759, 3.88, 11.738], [1.898, 3.863, 13.262], [1.91, 5.849, 14.604], [-0.001, 5.835, 15.981], [3.873, 0.091, 11.959], [5.835, 0.021, 13.242], [5.875, 1.911, 14.637], [3.88, 1.933, 15.977], [3.88, 3.79, 11.892], [5.862, 3.863, 13.262], [5.849, 5.851, 14.599], [3.88, 5.828, 15.973], [-0.0, -0.009, 17.368], [1.937, -0.003, 18.716], [1.936, 1.944, 20.052], [0.0, 1.942, 21.404], [-0.0, 0.001, 22.752], [1.939, 0.001, 24.1], [1.939, 1.942, 25.447], [0.0, 1.943, 26.797], [0.0, 0.0, 28.137], [1.941, 0.001, 29.48], [1.945, 1.929, 30.841], [-0.001, 1.928, 32.17], [-0.001, 3.892, 17.34], [1.935, 3.885, 18.699], [1.939, 5.816, 20.06], [0.0, 5.818, 21.407], [-0.0, 3.879, 22.753], [1.939, 3.879, 24.099], [1.939, 5.818, 25.446], [0.0, 5.815, 26.796], [0.0, 3.879, 28.154], [1.945, 3.878, 29.501], [1.944, 5.829, 30.837], [-0.001, 5.83, 32.167], [3.879, 0.0, 17.383], [5.821, -0.003, 18.716], [5.822, 1.944, 20.053], [3.879, 1.943, 21.398], [3.879, 0.002, 22.75], [5.819, 0.001, 24.1], [5.819, 1.942, 25.448], [3.879, 1.942, 26.792], [3.879, 0.0, 28.134], [5.817, 0.001, 29.479], [5.813, 1.93, 30.839], [3.88, 1.907, 32.197], [3.88, 3.882, 17.366], [5.823, 3.885, 18.702], [5.819, 5.817, 20.061], [3.879, 5.817, 21.407], [3.879, 3.878, 22.752], [5.819, 3.879, 24.099], [5.819, 5.817, 25.446], [3.879, 5.817, 26.792], [3.879, 3.879, 28.144], [5.813, 3.878, 29.499], [5.814, 5.828, 30.835], [3.88, 5.85, 32.189]]}, "run_times": ["r²SCAN+rVV10 relaxation of a strained layer in VASP, 2 runs (4 to 32 atoms): 111 to 1,145 s each on 16 vCPUs (AMD EPYC, Intel Xeon).", "r²SCAN and HSE06 levels of a strained layer in VASP, 2 runs (4 to 32 atoms): 34 to 1,557 s each on 16 vCPUs (Intel Xeon).", "r²SCAN levels of a strained layer, without and with spin–orbit coupling, in VASP, 2 runs (4 to 32 atoms): 35 to 400 s each on 16 vCPUs (AMD EPYC, Intel Xeon).", "r²SCAN relaxation of the superlattice in VASP (96 atoms): 720 s on 60 vCPUs (Intel Xeon)."]}